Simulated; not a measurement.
{"formula": "CuFeV4O12", "space_group": "C2", "property": "electronic permittivity and Born charges", "method": {"name": "HSE06 perturbation theory, with the ions held, on the structure from r²SCAN+U (U = 2.5 eV on Fe and 1 eV on V), in its magnetic order", "program": "dft", "known_error": "In our tests of HSE06 on 15 magnetic insulators, beside four in which it gave no value or didn't finish, the electronic permittivity was typically 6% from the measured one, and no crystal's mean error was much over 10%, except in two compounds of Eu, whose values were 20 and 51% too high."}, "notes": ["The indices and the reflectance, at normal incidence, hold well below the gap and above the vibrations, and the polarisability is by Clausius and Mossotti's relation. A single permittivity is a mean over directions, and the single index and the reflectance follow from the mean electronic permittivity. The principal indices are listed lowest first, and the birefringence is their spread.", "Tensors have x along a and y in the plane of a and b, and a Born tensor is that of the atom at its site's listed position, with a row for each direction of the field. An element's sites are numbered in the structure's order.", "The structure's stability wasn't tested in HSE06.", "The remaining notes are on the crystal's structure and ground state.", "r²SCAN binds monovalent Cu in oxides too weakly against divalent Cu and the metal, by about 0.1 eV for each Cu atom in our test against measurement. So it makes Cu₂O unstable against CuO and Cu, though the real one is stable.", "In our tests on oxides, the gap in r²SCAN with a U missed measured ones by 0.5 eV on average, and was about as often too wide as too narrow.", "r²SCAN+U can choose the wrong magnetic order, or give one to a crystal that really has none."], "caution": "Some of these results are doubtful; see the notes after them.", "values": {"electronic_permittivity": 5.37, "refractive_index": 2.32, "principal_refractive_indices": [2.23, 2.336, 2.382], "birefringence": 0.152, "reflectance_below_the_gap": 0.158, "electronic_polarisability_Å3_per_formula_unit": 33.8, "electronic_permittivity_tensor": [[5.51, 0, 0.3], [0, 5.46, 0], [0.3, 0, 5.14]], "born_charges_e": [{"site": "Cu", "mean": 0.91, "tensor": [[0.97, 0, 0.13], [0, 0.7, 0], [0.05, 0, 1.05]]}, {"site": "Fe", "mean": 5.03, "tensor": [[5.8, 0, 0.98], [0, 5.02, 0], [0.62, 0, 4.28]]}, {"site": "V1", "mean": 4.96, "tensor": [[4.35, -1.15, -0.58], [-0.58, 4.9, 0.23], [-0.79, -0.32, 5.62]]}, {"site": "V2", "mean": 4.51, "tensor": [[3.84, 0.54, -0.25], [-0.16, 4.0, 0.03], [-0.18, 0.47, 5.7]]}, {"site": "O1", "mean": -2.01, "tensor": [[-2.73, 0.03, -1.56], [0.21, -0.86, -0.18], [-1.21, 0.05, -2.43]]}, {"site": "O2", "mean": -1.91, "tensor": [[-3.51, -0.82, -0.42], [-0.99, -1.25, 0.11], [-0.32, 0.03, -0.97]]}, {"site": "O3", "mean": -2.5, "tensor": [[-1.3, 0.72, 1.0], [0.74, -1.69, -1.92], [1.15, -2.28, -4.5]]}, {"site": "O4", "mean": -2.35, "tensor": [[-2.07, 2.33, -0.01], [1.63, -4.1, -0.06], [-0.14, 0.49, -0.89]]}, {"site": "O5", "mean": -2.42, "tensor": [[-1.2, -0.82, 1.31], [-0.58, -1.62, 1.7], [1.25, 2.22, -4.44]]}, {"site": "O6", "mean": -1.24, "tensor": [[-0.76, -0.79, -0.05], [-0.21, -2.22, -0.04], [-0.1, -0.44, -0.75]]}]}, "structure": {"cell": {"a": 9.907, "b": 8.884, "c": 5.794, "beta": 110.34}, "sites": [["Cu", "2a", 0, -0.0023, 0], ["Fe", "2b", 0, 0.8227, 0.5], ["V", "4c", 0.2002, 0.4965, 0.4894], ["V", "4c", 0.2062, 0.314, -0.0001], ["O", "4c", 0.1108, 0.8293, 0.8697], ["O", "4c", 0.1191, 0.9877, 0.4141], ["O", "4c", 0.1337, 0.4124, 0.1982], ["O", "4c", 0.141, 0.6744, 0.4713], ["O", "4c", 0.1451, 0.3928, 0.6984], ["O", "4c", 0.1541, 0.1384, 0.9838]], "relaxed_in": "r²SCAN+U (U = 2.5 eV on Fe and 1 eV on V)", "starting_structure": "a calculated one from the Materials Project"}, "ground_state": {"method": "r²SCAN+U", "program": "dft", "energy_above_hull_meV_per_atom": 19, "magnetic_order": "antiferromagnetic", "kind_of_order_is_decided_in_this_method": false}, "notes_on_the_results": {"notes": ["Where the gap without exact exchange is narrow or closed, as it is here, HSE06's electronic permittivity can be far off.", "The remaining notes are on the crystal's structure and ground state.", "The magnetic order is undecided, since the lowest states are too close to rank with confidence.", "The gap depends on the order: in r²SCAN+U and on the same k-points, another state, with a net moment of 5.0 μB per formula unit, has a gap that is 0.17 eV narrower."]}, "run_times": {"this_property": ["HSE06 single point (36 atoms, 20 k-points, spin-polarised): 18 min on 16 vCPUs (AMD EPYC).", "HSE06 DFPT permittivity and Born charges with their ground state (36 atoms, 20 k-points, further k-points of its own for the field's response, spin-polarised): 25 min on 32 vCPUs (Intel Xeon).", "Together these used 18 vCPU-hours."]}}